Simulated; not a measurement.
{"formula": "Sr2CaMoO6", "space_group": "Pmmn", "property": "electronic permittivity and Born charges", "method": {"name": "HSE06 perturbation theory, with the ions held, on the structure from r²SCAN", "program": "dft", "known_error": "In our tests of HSE06 on 19 crystals without moments, the electronic permittivity was typically 2% from the measured one, and at worst 35% too low."}, "notes": ["The indices and the reflectance, at normal incidence, hold well below the gap and above the vibrations, and the polarisability is by Clausius and Mossotti's relation. A single permittivity is a mean over directions, and the single index and the reflectance follow from the mean electronic permittivity. The principal indices are listed lowest first, and the birefringence is their spread.", "Tensors have x along a and y in the plane of a and b, and a Born tensor is that of the atom at its site's listed position, with a row for each direction of the field. An element's sites are numbered in the structure's order.", "The remaining notes are on the crystal's structure and ground state.", "A real form can lie above another if it is made at high pressure or temperature. DFT can also misrank two forms, as r²SCAN puts rutile above anatase, and hcp Co above bcc.", "The gap in r²SCAN is typically 20 to 30% too narrow, by our tests."], "caution": "Some of these results are doubtful; see the notes after them.", "values": {"electronic_permittivity": 3.94, "refractive_index": 1.98, "principal_refractive_indices": [1.95, 1.993, 2.009], "birefringence": 0.059, "reflectance_below_the_gap": 0.109, "electronic_polarisability_Å3_per_formula_unit": 16.8, "electronic_permittivity_tensor": [[4.04, 0, 0], [0, 3.97, 0], [0, 0, 3.8]], "born_charges_e": [{"site": "Sr", "mean": 2.52, "tensor": [[2.65, 0, 0], [0, 2.57, 0.34], [0, 0.13, 2.32]]}, {"site": "Ca", "mean": 3.13, "tensor": [[2.97, 0, 0], [0, 3.12, 0], [0, 0, 3.31]]}, {"site": "Mo", "mean": 7.05, "tensor": [[7.5, 0, 0], [0, 7.19, 0], [0, 0, 6.46]]}, {"site": "O1", "mean": -2.56, "tensor": [[-1.74, 0, 0], [0, -4.28, 0.21], [0, 0.06, -1.65]]}, {"site": "O2", "mean": -2.5, "tensor": [[-3.16, 0, 1.32], [0, -1.5, 0], [1.41, 0, -2.84]]}, {"site": "O3", "mean": -2.55, "tensor": [[-2.98, 0, -1.2], [0, -1.95, 0], [-1.08, 0, -2.71]]}]}, "structure": {"origin_choice": 2, "cell": {"a": 5.759, "b": 8.22, "c": 6.008}, "sites": [["Sr", "4e", 0.25, 0.0132, 0.2032], ["Ca", "2a", 0.25, 0.25, 0.7278], ["Mo", "2b", 0.25, 0.75, 0.7586], ["O", "4e", 0.25, 0.5188, 0.7787], ["O", "4f", 0.5058, 0.25, 0.4444], ["O", "4f", 0.5202, 0.25, 0.9977]], "relaxed_in": "r²SCAN", "starting_structure": "a calculated one from the Materials Project"}, "ground_state": {"method": "r²SCAN", "program": "dft", "energy_above_hull_meV_per_atom": 63, "magnetic_order": "none"}, "notes_on_the_results": {"notes": ["The structure's stability wasn't tested in HSE06. In r²SCAN a vibration at Γ is imaginary, at 163i cm⁻¹.", "The remaining notes are on the crystal's structure and ground state.", "The crystal's relaxation began in space group Pmm2 with 20 atoms in the primitive cell, and ended within 0.03 Å of the higher symmetry of space group Pmmn.", "The crystal lies 63 meV per atom above another structure of this formula, a measured one (COD 1536764) in space group P2_1/c."]}, "run_times": {"this_property": ["HSE06 single point (20 atoms, 3×3×3 k-mesh): 19 s on 16 vCPUs (AMD EPYC).", "HSE06 DFPT permittivity and Born charges with their ground state (20 atoms, 3×3×3 k-mesh, further k-points of its own for the field's response): 54 s on 32 vCPUs (AMD EPYC).", "Together these used 34 vCPU-minutes."]}}